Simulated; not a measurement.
{"series": "On CaF₂(111), one Ca atom takes one HCOO after another", "what_changes": "their number", "about": "These values are gathered from the members' own records, and the series may have further members that aren't given here. A pair of members is compared in the methods that have both. The methods disagree on it if two put it in opposite orders, each by more than any stated margin, and it's otherwise too close to tell if one is within that margin. Signs are counted likewise. A percentage is null where the mean size is within the margin. Agreement between methods doesn't show that they're right.", "quantities": [{"quantity": "the energy to take up the last ligand from its acid, in eV", "methods_and_checks": ["A model of a step in thermal atomic layer etching. Materials and reagents are varied systematically, so this pair needn't be a known or workable etch. Each value is the energy of its equation's right side less the left, so a large positive one is a very unfavourable step. What isn't in square brackets is a gas. Each gas is the one written molecule, though some would condense or form dimers, as those of Al and Ga do strongly. Plane-wave PAW DFT, with no zero-point terms. Learned potentials proposed the structures, r²SCAN+rVV10 converged them, and any other method is a single point on those. RPBE has no dispersion term, so can put a state that dispersion binds, as it does a large adsorbed molecule, far too high. This sort missed our check against the temperatures at which chlorosilanes and TiCl₄ begin to etch fluoride powders, which tests only an order. Over 17 cases, the energy of an atom's whole removal from one flat face in r²SCAN+rVV10 put 28 of 38 like pairs (74%) in the measured order, where the mark was 75% and chance gives 50%. Those cases rest on seven slabs, and no other ligand or sort of surface was tested. With two or more ligands on the atom, one search alone can miss a far lower form. "], "members": [{"member": "1", "note": "[surface] + HCOOH → [Ca with 1 HCOO] + HF.", "r²SCAN+rVV10": 0.13, "HSE06-D3(BJ)": 0.06, "rev-vdW-DF2": 0.18, "RPBE": 0.43, "ωB97M-V": 0.13}, {"member": "2", "note": "[Ca with 1 HCOO] + HCOOH → [Ca with 2 HCOO] + HF.", "r²SCAN+rVV10": 0.1, "HSE06-D3(BJ)": 0.06, "rev-vdW-DF2": 0.16, "RPBE": 0.48, "ωB97M-V": 0.09}], "agreement": {"margin": 0.03, "all methods but RPBE": {"on_each_member's_sign": {"agree": 2, "disagree": 0}, "on_each_pair's_order": {"agree": 0, "disagree": 0, "too_close_to_tell": 1}}, "all methods": {"on_each_member's_sign": {"agree": 2, "disagree": 0}, "on_each_pair's_order": {"agree": 0, "disagree": 1}}, "HSE06-D3(BJ) against r²SCAN+rVV10": {"on_each_member's_sign": {"agree": 2, "disagree": 0}, "on_each_pair's_order": {"agree": 0, "disagree": 0, "too_close_to_tell": 1}, "mean_difference": -0.055, "mean_absolute_difference_as_percent_of_the_mean_size": 47.8, "mean_absolute_difference_in_changes_between_members_as_percent_of_their_mean_size": null}, "rev-vdW-DF2 against r²SCAN+rVV10": {"on_each_member's_sign": {"agree": 2, "disagree": 0}, "on_each_pair's_order": {"agree": 0, "disagree": 0, "too_close_to_tell": 1}, "mean_difference": 0.055, "mean_absolute_difference_as_percent_of_the_mean_size": 47.8, "mean_absolute_difference_in_changes_between_members_as_percent_of_their_mean_size": null}, "ωB97M-V against r²SCAN+rVV10": {"on_each_member's_sign": {"agree": 2, "disagree": 0}, "on_each_pair's_order": {"agree": 0, "disagree": 0, "too_close_to_tell": 1}, "mean_difference": -0.005, "mean_absolute_difference_as_percent_of_the_mean_size": 4.3, "mean_absolute_difference_in_changes_between_members_as_percent_of_their_mean_size": null}, "RPBE against r²SCAN+rVV10": {"on_each_member's_sign": {"agree": 2, "disagree": 0}, "on_each_pair's_order": {"agree": 0, "disagree": 0, "too_close_to_tell": 1}, "mean_difference": 0.34, "mean_absolute_difference_as_percent_of_the_mean_size": 295.7, "mean_absolute_difference_in_changes_between_members_as_percent_of_their_mean_size": null}}}, {"quantity": "the energy for the atom to leave with its ligands, in eV", "methods_and_checks": ["A model of a step in thermal atomic layer etching. Materials and reagents are varied systematically, so this pair needn't be a known or workable etch. Each value is the energy of its equation's right side less the left, so a large positive one is a very unfavourable step. What isn't in square brackets is a gas. Each gas is the one written molecule, though some would condense or form dimers, as those of Al and Ga do strongly. Plane-wave PAW DFT, with no zero-point terms. Learned potentials proposed the structures, r²SCAN+rVV10 converged them, and any other method is a single point on those. RPBE has no dispersion term, so can put a state that dispersion binds, as it does a large adsorbed molecule, far too high. This sort missed our check against the temperatures at which chlorosilanes and TiCl₄ begin to etch fluoride powders, which tests only an order. Over 17 cases, the energy of an atom's whole removal from one flat face in r²SCAN+rVV10 put 28 of 38 like pairs (74%) in the measured order, where the mark was 75% and chance gives 50%. Those cases rest on seven slabs, and no other ligand or sort of surface was tested. With two or more ligands on the atom, one search alone can miss a far lower form. "], "members": [{"member": "1", "note": "[Ca with 1 HCOO] → [vacancy] + CaF(HCOO).", "r²SCAN+rVV10": 5.98, "HSE06-D3(BJ)": 5.93, "rev-vdW-DF2": 5.38, "RPBE": 4.02, "ωB97M-V": 6.07}, {"member": "2", "note": "[Ca with 2 HCOO] → [vacancy] + Ca(HCOO)₂.", "r²SCAN+rVV10": 5.47, "HSE06-D3(BJ)": 5.44, "rev-vdW-DF2": 4.89, "RPBE": 3.27, "ωB97M-V": 5.54}], "agreement": {"margin": 0.03, "all methods but RPBE": {"on_each_member's_sign": {"agree": 2, "disagree": 0}, "on_each_pair's_order": {"agree": 1, "disagree": 0}}, "all methods": {"on_each_member's_sign": {"agree": 2, "disagree": 0}, "on_each_pair's_order": {"agree": 1, "disagree": 0}}, "HSE06-D3(BJ) against r²SCAN+rVV10": {"on_each_member's_sign": {"agree": 2, "disagree": 0}, "on_each_pair's_order": {"agree": 1, "disagree": 0}, "mean_difference": -0.04, "mean_absolute_difference_as_percent_of_the_mean_size": 0.7, "mean_absolute_difference_in_changes_between_members_as_percent_of_their_mean_size": 3.9}, "rev-vdW-DF2 against r²SCAN+rVV10": {"on_each_member's_sign": {"agree": 2, "disagree": 0}, "on_each_pair's_order": {"agree": 1, "disagree": 0}, "mean_difference": -0.59, "mean_absolute_difference_as_percent_of_the_mean_size": 10.3, "mean_absolute_difference_in_changes_between_members_as_percent_of_their_mean_size": 3.9}, "ωB97M-V against r²SCAN+rVV10": {"on_each_member's_sign": {"agree": 2, "disagree": 0}, "on_each_pair's_order": {"agree": 1, "disagree": 0}, "mean_difference": 0.08, "mean_absolute_difference_as_percent_of_the_mean_size": 1.4, "mean_absolute_difference_in_changes_between_members_as_percent_of_their_mean_size": 3.9}, "RPBE against r²SCAN+rVV10": {"on_each_member's_sign": {"agree": 2, "disagree": 0}, "on_each_pair's_order": {"agree": 1, "disagree": 0}, "mean_difference": -2.08, "mean_absolute_difference_as_percent_of_the_mean_size": 36.3, "mean_absolute_difference_in_changes_between_members_as_percent_of_their_mean_size": 47.1}}}, {"quantity": "the energy of the whole removal from this site, in eV", "methods_and_checks": ["A model of a step in thermal atomic layer etching. Materials and reagents are varied systematically, so this pair needn't be a known or workable etch. Each value is the energy of its equation's right side less the left, so a large positive one is a very unfavourable step. What isn't in square brackets is a gas. Each gas is the one written molecule, though some would condense or form dimers, as those of Al and Ga do strongly. Plane-wave PAW DFT, with no zero-point terms. Learned potentials proposed the structures, r²SCAN+rVV10 converged them, and any other method is a single point on those. RPBE has no dispersion term, so can put a state that dispersion binds, as it does a large adsorbed molecule, far too high. This sort missed our check against the temperatures at which chlorosilanes and TiCl₄ begin to etch fluoride powders, which tests only an order. Over 17 cases, the energy of an atom's whole removal from one flat face in r²SCAN+rVV10 put 28 of 38 like pairs (74%) in the measured order, where the mark was 75% and chance gives 50%. Those cases rest on seven slabs, and no other ligand or sort of surface was tested. With two or more ligands on the atom, one search alone can miss a far lower form. "], "members": [{"member": "1", "note": "[surface] + HCOOH → [vacancy] + CaF(HCOO) + HF.", "r²SCAN+rVV10": 6.12, "HSE06-D3(BJ)": 6.0, "rev-vdW-DF2": 5.56, "RPBE": 4.45, "ωB97M-V": 6.19}, {"member": "2", "note": "[surface] + 2 HCOOH → [vacancy] + Ca(HCOO)₂ + 2 HF.", "r²SCAN+rVV10": 5.71, "HSE06-D3(BJ)": 5.56, "rev-vdW-DF2": 5.22, "RPBE": 4.19, "ωB97M-V": 5.76}], "agreement": {"margin": 0.03, "all methods but RPBE": {"on_each_member's_sign": {"agree": 2, "disagree": 0}, "on_each_pair's_order": {"agree": 1, "disagree": 0}}, "all methods": {"on_each_member's_sign": {"agree": 2, "disagree": 0}, "on_each_pair's_order": {"agree": 1, "disagree": 0}}, "HSE06-D3(BJ) against r²SCAN+rVV10": {"on_each_member's_sign": {"agree": 2, "disagree": 0}, "on_each_pair's_order": {"agree": 1, "disagree": 0}, "mean_difference": -0.135, "mean_absolute_difference_as_percent_of_the_mean_size": 2.3, "mean_absolute_difference_in_changes_between_members_as_percent_of_their_mean_size": 7.3}, "rev-vdW-DF2 against r²SCAN+rVV10": {"on_each_member's_sign": {"agree": 2, "disagree": 0}, "on_each_pair's_order": {"agree": 1, "disagree": 0}, "mean_difference": -0.525, "mean_absolute_difference_as_percent_of_the_mean_size": 8.9, "mean_absolute_difference_in_changes_between_members_as_percent_of_their_mean_size": 17.1}, "ωB97M-V against r²SCAN+rVV10": {"on_each_member's_sign": {"agree": 2, "disagree": 0}, "on_each_pair's_order": {"agree": 1, "disagree": 0}, "mean_difference": 0.06, "mean_absolute_difference_as_percent_of_the_mean_size": 1.0, "mean_absolute_difference_in_changes_between_members_as_percent_of_their_mean_size": 4.9}, "RPBE against r²SCAN+rVV10": {"on_each_member's_sign": {"agree": 2, "disagree": 0}, "on_each_pair's_order": {"agree": 1, "disagree": 0}, "mean_difference": -1.59, "mean_absolute_difference_as_percent_of_the_mean_size": 27.0, "mean_absolute_difference_in_changes_between_members_as_percent_of_their_mean_size": 36.6}}}, {"quantity": "the energy of the whole removal from the bulk crystal, in eV", "methods_and_checks": ["A model of a step in thermal atomic layer etching. Materials and reagents are varied systematically, so this pair needn't be a known or workable etch. Each value is the energy of its equation's right side less the left, so a large positive one is a very unfavourable step. What isn't in square brackets is a gas. Each gas is the one written molecule, though some would condense or form dimers, as those of Al and Ga do strongly. Plane-wave PAW DFT, with no zero-point terms. Learned potentials proposed the structures, r²SCAN+rVV10 converged them, and any other method is a single point on those. RPBE has no dispersion term, so can put a state that dispersion binds, as it does a large adsorbed molecule, far too high. This sort missed our check against the temperatures at which chlorosilanes and TiCl₄ begin to etch fluoride powders, which tests only an order. Over 17 cases, the energy of an atom's whole removal from one flat face in r²SCAN+rVV10 put 28 of 38 like pairs (74%) in the measured order, where the mark was 75% and chance gives 50%. Those cases rest on seven slabs, and no other ligand or sort of surface was tested. With two or more ligands on the atom, one search alone can miss a far lower form. "], "members": [{"member": "1", "note": "[Ca's share of the crystal] + HCOOH → CaF(HCOO) + HF.", "r²SCAN+rVV10": 4.18, "HSE06-D3(BJ)": 4.11, "rev-vdW-DF2": 3.77, "RPBE": 2.9, "ωB97M-V": 4.13}, {"member": "2", "note": "[Ca's share of the crystal] + 2 HCOOH → Ca(HCOO)₂ + 2 HF.", "r²SCAN+rVV10": 3.77, "HSE06-D3(BJ)": 3.68, "rev-vdW-DF2": 3.43, "RPBE": 2.63, "ωB97M-V": 3.7}], "agreement": {"margin": 0.03, "all methods but RPBE": {"on_each_member's_sign": {"agree": 2, "disagree": 0}, "on_each_pair's_order": {"agree": 1, "disagree": 0}}, "all methods": {"on_each_member's_sign": {"agree": 2, "disagree": 0}, "on_each_pair's_order": {"agree": 1, "disagree": 0}}, "HSE06-D3(BJ) against r²SCAN+rVV10": {"on_each_member's_sign": {"agree": 2, "disagree": 0}, "on_each_pair's_order": {"agree": 1, "disagree": 0}, "mean_difference": -0.08, "mean_absolute_difference_as_percent_of_the_mean_size": 2.0, "mean_absolute_difference_in_changes_between_members_as_percent_of_their_mean_size": 4.9}, "rev-vdW-DF2 against r²SCAN+rVV10": {"on_each_member's_sign": {"agree": 2, "disagree": 0}, "on_each_pair's_order": {"agree": 1, "disagree": 0}, "mean_difference": -0.375, "mean_absolute_difference_as_percent_of_the_mean_size": 9.4, "mean_absolute_difference_in_changes_between_members_as_percent_of_their_mean_size": 17.1}, "ωB97M-V against r²SCAN+rVV10": {"on_each_member's_sign": {"agree": 2, "disagree": 0}, "on_each_pair's_order": {"agree": 1, "disagree": 0}, "mean_difference": -0.06, "mean_absolute_difference_as_percent_of_the_mean_size": 1.5, "mean_absolute_difference_in_changes_between_members_as_percent_of_their_mean_size": 4.9}, "RPBE against r²SCAN+rVV10": {"on_each_member's_sign": {"agree": 2, "disagree": 0}, "on_each_pair's_order": {"agree": 1, "disagree": 0}, "mean_difference": -1.21, "mean_absolute_difference_as_percent_of_the_mean_size": 30.4, "mean_absolute_difference_in_changes_between_members_as_percent_of_their_mean_size": 34.1}}}]}